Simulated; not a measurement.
{"formula": "Ba3In2O5F2", "space_group": "I4/mmm", "property": "refractive index and optical absorption", "method": {"name": "r²SCAN by independent particles, moved to HSE06's gap, without excitons, local fields, phonons or spin–orbit coupling", "program": "dft", "known_error": "In our tests on 54 crystals with direct gaps over 1.2 eV, it missed the refractive index measured below the gap by 3% on average, while Abbe numbers were about a quarter too high, and absorption near the edge was often only half the measured."}, "notes": ["The onsets share the error of HSE06's gap. In our tests on 31 oxides and halides of Zn, Cd, Ga, In, Ge, Sn or Sb, HSE06's gap was nearly always narrower than the measured one, by 0.55 eV on average.", "The remaining notes are on the crystal's structure and ground state.", "The gap of an oxide of Zn, Cd, In or tetravalent Sn in r²SCAN is often half the real one."], "values": {"refractive_index_at_long_wavelengths": 1.86, "electronic_permittivity": 3.44, "refractive_index_at_589_nm": 1.89, "refractive_index_at_589_nm_by_polarisation": {"across c": 1.9, "along c": 1.87}, "birefringence_at_long_wavelengths": 0.026, "birefringence_at_589_nm": 0.031, "abbe_number": 35, "onset_of_direct_absorption_at_1_per_μm_eV": 4.3, "onset_above_band_gap_eV": 1.08, "onset_of_direct_absorption_at_10_per_μm_eV": 5.56, "direct_absorption_at_589_nm_per_μm": 0, "efficiency_of_an_ideal_solar_cell_0.5_μm_thick_by_direct_absorption_percent": 0.0}, "structure": {"cell": {"a": 4.2, "c": 22.723}, "sites": [["Ba", "2a", 0, 0, 0], ["Ba", "4e", 0, 0, 0.1765], ["In", "4e", 0, 0, 0.4081], ["O", "2b", 0, 0, 0.5], ["O", "8g", 0, 0.5, 0.1039], ["F", "4e", 0, 0, 0.2961]], "relaxed_in": "r²SCAN", "starting_structure": "a calculated one from the Materials Project"}, "ground_state": {"method": "r²SCAN", "program": "dft", "energy_above_hull_meV_per_atom": 10, "magnetic_order": "none"}, "notes_on_the_results": {"notes": ["Every transition is moved up by 0.94 eV, which makes the least direct gap 4.29 eV, as in HSE06. The band gap in HSE06 is 3.22 eV, and without phonons nothing is absorbed between the two.", "The transition across r²SCAN's least direct gap, at Γ, is allowed: its Kane energy 2|p|²/m is 4.2 eV, as a mean over polarisations (6.3 across c and 0.00 along c). That is summed over the 2 transitions within about 0.03 eV of the lowest.", "Some polarisation reaches 1 per μm at 4.29 eV, and at 4.52 eV all of them do, a spread of 0.22 eV. By axis, it is first reached at 4.29 eV across c and 4.52 eV along c.", "Up to 11 eV, the mean ε₂, smoothed, has peaks of 0.72 at 4.8 eV, 4.3 at 7.8 eV, 3.4 at 9.4 eV and 3.4 at 10.3 eV."]}, "run_times": {"this_property": ["HSE06 single point with band energies (12 atoms, 49 k-points, bands at 2 k-points): 65 s on 16 vCPUs (Intel Xeon).", "r²SCAN single point with independent-particle optics, 2 runs (12 atoms, 100 k-points): 10 s (1 k-point for the optics, 36 empty bands) and 2.5 min (56 empty bands) on 4 vCPUs (AMD EPYC).", "Together these used 28 vCPU-minutes."]}}